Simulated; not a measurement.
{"material": "a (110) superlattice of rutile TiO₂ and SiO₂, with 2 and 2 planes of cations in turn, stress-free", "wanted": "its permittivity, soft modes and gap, as a capacitor's dielectric", "series": ["a (110) superlattice of rutile TiO₂ and another oxide, with 2 and 2 planes of cations in turn, stress-free: that oxide changes", "a (110) superlattice of rutile TiO₂ and SiO₂, stress-free: the number of planes of each changes", "a (hkl) superlattice of rutile TiO₂ and SiO₂, with 2 and 2 planes of cations in turn, stress-free: the layers' plane changes"], "method": "Plane-wave PAW DFT in VASP 6.6.1 (a patched build, r10), at 0 K and without spin, in a neutral periodic cell, Ti₈Si₈O₃₂. It has a cutoff of 600 eV, mostly the GW potentials, a correction for Pulay stress, and 6 k-points, moved a quarter of a step off Γ. The learned potential PET-MAD searched for distortions from 34 shaken starts, and PBEsol relaxed its lowest 2 minima and went on from the lowest. Each functional relaxed the atoms and the lattice itself, and went on downhill wherever a vibration at Γ was unstable, alone or with a strain, whose stiffness was taken from the learned potential. So only distortions with this cell's period were tried. Force constants are by central differences: along all 141 directions in PBEsol, and along the soft and polar ones (19 in r²SCAN+rVV10 and 23 in the LDA) in the others, with PBEsol's between the rest. Optical permittivities and Born charges are by perturbation theory, which VASP doesn't have for meta-GGAs. So each permittivity that is labelled r²SCAN+rVV10 has that functional's structure and forces, but PBEsol's optical part and Born charges on that structure. For fields of 1 MV/cm, the atoms are relaxed at fixed strain under the field's forces on their zero-field Born charges, with the symmetry that the field leaves. Gaps are on a finer mesh through Γ. A hybrid's is for the r²SCAN+rVV10 structure, as PBEsol's gap there plus the hybrid's change from it on a coarse mesh. The dielectric-dependent hybrid is PBE0 with its share of exact exchange set to 1 over PBEsol's mean optical permittivity there.", "definitions": "Permittivities are relative and at fixed strain, for one domain with classical ions at 0 K, and have no part from moving walls, hopping defects or carriers. a, b and c are the conventional axes of the ideal rutile structure, as this cell deforms them. Where it shears them, values along a, b and c are along the three perpendicular directions that lie nearest to them. A mean is a third of the trace. A numerical range is for every force constant being 0.1 eV/Å² stiffer or softer, and a permittivity is given as over a value where a direction that carries a dipole is too flat to resolve. The permittivity between two fields is the change in electric displacement over the change in field, each applied to the relaxed cell. An axis's soft mode is the lowest transverse vibration that gives at least a tenth of the ions' permittivity along it, or else the one that gives most. Where several give about a tenth, a slight change in the forces can change which that is. A negative frequency is an imaginary one. A polar distortion is one that allows a polarisation which the ions on their ideal sites wouldn't, and may be only a dopant's off-centring. Shifts are from the nearest ideal sites, less the anions' mean shift. Their polarisation has no part from the electrons, and includes that of the atoms that move around a dopant or vacancy, which isn't ferroelectricity. Space groups hold within 0.012 Å, and coordinations are Hoppe's effective ones. A cell's framework is the bonds of the cations on Ti's sites, up to 1.3 times each one's mean length. The cell counts as its phase while it keeps most of the ideal framework's bonds, gains few others, and keeps roughly its shape, so it may be tilted, distorted, or rebuilt around a dopant.", "known_errors": ["Against measurements, where the first method is judged by marks that were set beforehand. In these checks alone, a cell with any polar distortion counts as having a 1/ε of 0, since none of the measured crystals is ferroelectric.", "1/ε of rutile, anatase, SnO₂ and GeO₂ at room temperature, in r²SCAN+rVV10, PBEsol and the LDA: 7 values are off by a mean 27%, 31% and 21%, or with signs −23%, −31% and −19% (mark 20%). That misses.", "1/ε of rutile, titanates and BaZrO₃ under 50 K, in r²SCAN+rVV10, PBEsol and the LDA: 6 values are off by a mean 32%, 49% and 31%, or with signs −27%, −49% and −2.7% (mark 20%). That misses.", "1/ε between undoped oxides or their axes, in r²SCAN+rVV10, PBEsol and the LDA: 20 changes are off by 23%, 24% and 26% of their mean size (mark 50%); the sign is right in 20, 20 and 20 of 20 (mark 80%). That passes. Scored again afterwards, with each polar cell's own permittivity: 20 changes are off by 24%, 26% and 26% of their mean size; the sign is right in 20, 19 and 20 of 20.", "SrTiO₃'s permittivity between ±1 MV/cm at room temperature, from a fit that is probably extrapolated, and which of two directions in rutile a field lowers more, in r²SCAN+rVV10, PBEsol and the LDA: 1 value is off by 39%, 54% and 17%, or with signs 39%, 54% and 17% (mark 30%); the sign is right in 1, 1 and 1 of 1 (mark 100%). That misses.", "Undoped oxides' soft modes at room temperature, in r²SCAN+rVV10, PBEsol and the LDA: 11 values are off by a mean 17%, 27% and 15%, or with signs −14%, −27% and −9% (mark 15%). That misses.", "Undoped oxides' lattice constants at room temperature, in r²SCAN+rVV10, PBEsol and the LDA: 12 values are off by a mean 0.2%, 0.3% and 1.2%, or with signs −0.2%, −0.3% and −1.2% (mark 0.5%). That passes.", "Undoped oxides' optical permittivity, which for the first method is PBEsol's on its structure, in r²SCAN+rVV10, PBEsol and the LDA: 7 values are off by a mean 15%, 16% and 15%, or with signs 15%, 16% and 15% (mark 10%). That misses.", "Undoped oxides' gaps, mostly optical ones, in HSE06, the dielectric-dependent hybrid, r²SCAN+rVV10, PBEsol and the LDA: 18 values are off by a mean 8%, 6%, 29%, 42% and 40%, or with signs −2.6%, 3.0%, −29%, −42% and −40% (mark 10%); 11 changes are off by 38%, 20%, 38%, 48% and 43% of their mean size (mark 50%); the sign is right in 10, 11, 10, 9 and 10 of 11 (mark 80%). That passes.", "No superlattice has a check against measurements.", "Undoped rutile TiO₂ is much too soft here. Its permittivity in r²SCAN+rVV10 is about 270 along a and 440 along c, against a measured 90 and 167 at room temperature, and 115 and 251 at 4 K (Samara and Peercy). So it probably turns polar too readily with strain or dopants. In PBEsol even the stress-free crystal distorts, by its vibration at (½, ½, ¼), which the real one doesn't.", "A ferroelectric cell's permittivity is that of one frozen domain. So a dopant or strain that makes it more polar can lower it here, and yet raise it at room temperature, by bringing the Curie point nearer. No such permittivity has a check against measurements.", "A finer k-mesh moved a soft mode's force constant by up to 0.1 eV/Å² in rutile, anatase and SrTiO₃, which is about 3% of a permittivity of 100, and 30% of one of 1,000. Equivalent axes can differ by as much. Four cases were repeated whole on finer meshes, which moved their gaps by under 1%.", "In the first 63 repeats in Quantum ESPRESSO, with other potentials, PBEsol's 1/ε differed by a median 3%. Soft crystals differed more: KTaO₃'s permittivity was about 330 here and 2,500 there, and BaO's 109 and 75.", "The learned potential slightly favours polar forms. Of the first 135 cells that were searched again from another seed, two ended lower, by 1 and 4 meV per formula unit. "], "doubts": ["Some of these results are doubtful; see the notes after them."], "gap_eV": {"HSE06": 2.9, "dielectric-dependent hybrid": 2.95}, "dielectric-dependent_hybrid's_share_of_exact_exchange": 0.176, "space_group": {"r²SCAN+rVV10": "Pmma", "PBEsol": "Pma2, with a polar distortion", "LDA": "Pma2, with a polar distortion"}, "notes_on_the_results": {"doubts": ["The cell has a polar distortion in PBEsol and the LDA but not in r²SCAN+rVV10, so their static permittivities lie on opposite sides of a polar instability.", "In PBEsol and the LDA the cell is polar, so its permittivity may be a frozen ferroelectric's, and far from that at room temperature.", "In the LDA a vibration is so flat that the space group, and the directions of any tilts or polarisation, aren't settled."]}, "run_times": ["a search with the learned potential PET-MAD (48 atoms): 197 s on 16 vCPUs (AMD EPYC).", "PBEsol relaxation in VASP, 3 runs (48 atoms): 225 to 509 s each on 32 vCPUs (Intel Xeon).", "PBEsol forces on displaced atoms in VASP, 4 runs (48 atoms): 1,129 to 1,278 s each on 32 vCPUs (AMD EPYC).", "r²SCAN+rVV10 relaxation in VASP, 2 runs (48 atoms): 1,261 to 1,320 s each on 32 vCPUs (AMD EPYC, Intel Xeon).", "PBEsol permittivity and Born charges by perturbation theory in VASP, 2 runs (48 atoms): 1,070 to 1,280 s each on 32 vCPUs (AMD EPYC).", "r²SCAN+rVV10 forces on displaced atoms in VASP, 4 runs (48 atoms): 574 to 760 s each on 32 vCPUs (AMD EPYC, Intel Xeon).", "r²SCAN+rVV10 relaxation under constant forces in VASP (48 atoms): 575 s on 32 vCPUs (AMD EPYC).", "r²SCAN+rVV10 levels on a fine mesh in VASP (48 atoms): 410 s on 32 vCPUs (AMD EPYC).", "PBEsol relaxation under constant forces in VASP (48 atoms): 303 s on 32 vCPUs (AMD EPYC).", "PBEsol levels on a fine mesh in VASP, 2 runs (48 atoms): 149 to 335 s each on 32 vCPUs (AMD EPYC, Intel Xeon).", "LDA relaxation in VASP (48 atoms): 624 s on 32 vCPUs (AMD EPYC).", "LDA forces on displaced atoms in VASP, 2 runs (48 atoms): 190 to 528 s each on 32 vCPUs (Intel Xeon).", "LDA permittivity and Born charges by perturbation theory in VASP (48 atoms): 1,142 s on 32 vCPUs (AMD EPYC).", "LDA relaxation under constant forces in VASP (48 atoms): 814 s on 32 vCPUs (AMD EPYC).", "LDA levels on a fine mesh in VASP (48 atoms): 361 s on 32 vCPUs (AMD EPYC).", "HSE06 single point in VASP (48 atoms): 963 s on 32 vCPUs (Intel Xeon).", "dielectric-dependent hybrid single point in VASP (48 atoms): 640 s on 32 vCPUs (AMD EPYC)."]}